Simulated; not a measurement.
{"formula": "BaZnAl2", "space_group": "R-3m", "property": "orbital make-up of the electronic states", "method": {"name": "r²SCAN, with Löwdin's projections of the states", "program": "our DFT code", "known_error": "In our tests on 61 crystals, our DFT code and VASP agreed within 0.05 eV on a centre and 1 point on a share nine times in ten, but another choice of orbitals often changes a share by 10 to 60% of itself, and typically moves a centre by 0.1 eV, or by 0.3 for an early metal's d and 0.7 for a metal's p."}, "notes": ["Our DFT code projects the states on free atoms' orbitals, made orthogonal by Löwdin's method, and our own script averages over energy, so counts and shares are approximate.", "A shell's centre is the mean energy of the middle 80% of its filled states, over all its element's atoms, and its marks are the means around their 10% and 90% points. Its count includes its share of the bonds, so a formally empty shell has one too.", "In our tests against measurement (in arXiv:1505.05245 and arXiv:2007.11150), r²SCAN put the d states of Zn and Cd 1.6 to 3.2 eV too high.", "Energies are from the Fermi level, and states are counted down to −17 eV. A shell may have gaps between its marks, so its centre is a mean and needn't be a level. Weight in a distant band can pull a mark far out, and the centre too.", "Densities of states are of both spins, and are converged to about 5%, except beside narrow peaks and in dips. Those at the Fermi level are averaged over about 0.1 eV, so beside a steep edge they take in its tail.", "The rest of the states lies in shells that aren't named, such as most elements' outer s, or in no orbital, as between the atoms. Most metals' empty p shells aren't projected on, so their neighbours' counts and shares take in part of that weight.", "The empty d shell of Ba is projected on for the shares, and not for the counts.", "The d shell of Ba is wide enough to take in part of the neighbours' states, so its weight at the Fermi level can be too high.", "These states are calculated without spin–orbit coupling, which would split Ba 5p."], "values": {"filled_shells": {"Ba 5p": {"electrons_per_atom": 6.0, "centre_eV": -13.75, "lower_mark_eV": -13.9, "upper_mark_eV": -13.5}, "Zn 3d": {"electrons_per_atom": 9.9, "centre_eV": -7.78, "lower_mark_eV": -8.0, "upper_mark_eV": -7.5}, "Al 3p": {"electrons_per_atom": 2.8, "centre_eV": -2.54, "lower_mark_eV": -7.2, "upper_mark_eV": -0.3}}, "states_at_the_fermi_level_per_eV_per_atom": 0.58, "mean_states_per_eV_per_atom_in_ranges_from_the_fermi_level": {"−1.5 to 0 eV": 0.5, "−0.3 to 0 eV": 0.66, "0 to 0.3 eV": 0.44, "0 to 1.5 eV": 0.4}, "shares_at_the_fermi_level_percent": {"Al 3p": 43, "Ba 5d": 41, "the rest": 16}, "states_at_the_fermi_level_per_eV_per_atom_of_its_element": {"Ba 5d": 0.94, "Zn 3d": 0.011, "Al 3p": 0.5}}, "structure": {"cell": {"a": 4.354, "c": 19.134}, "sites": [["Ba", "3a", 0, 0, 0], ["Zn", "3b", 0, 0, 0.5], ["Al", "6c", 0, 0, 0.2034]], "relaxed_in": "r²SCAN", "starting_structure": "a calculated one from the Alexandria database"}, "ground_state": {"method": "r²SCAN", "program": "our DFT code", "energy_above_hull_meV_per_atom": 85, "magnetic_order": "none"}, "notes_on_the_results": {"notes": ["Within 1.5 eV of the Fermi level the density of states, per eV and atom and averaged over about 0.1 eV, is highest (0.67) at −0.15 eV. It stays above half of that from −1.18 to +1.43 eV. Within 1.5 eV of the Fermi level it is lowest (0.32) at the upper end of that range."]}, "run_times": {"this_property": ["Our DFT code, r²SCAN single point with density of states, 2 runs (4 atoms, 10×10×10 k-mesh, 18×18×18 k-mesh for the density of states): 9 to 10 s each on 16 vCPUs (AMD EPYC).", "Of these, the runs added for the analysis of the shells (methods run: r²SCAN) used 2.4 vCPU-minutes.", "Of these, the runs added for the analysis of the Fermi level (methods run: r²SCAN) used 2.7 vCPU-minutes.", "A calculation may also rest on runs that weren't added for it."]}}